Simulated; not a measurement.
{"material": "amorphous SiO₂/largely crystalline HfO₂ with an oxide layer of 75% Na and 25% Ga", "family": "dipole layers between amorphous silica and largely crystalline hafnia", "design": {"dopant": "Ga", "codopant": "Na", "share": 75}, "added_cations_1e14_per_cm2": {"Ga": 1.81, "Na": 5.44}, "method": "Learned potentials made this structure. NEP89 quenched the two films, and PET-MAD relaxed them, and then, with every mass set to 25 u, melted the middle of the stack at 5000 K, held it at 3200 K for 4.5 ps, cooled it to 1400 K in 9 ps and then to 100 K, and relaxed it. r²SCAN at 500 eV (PAW, Γ point, dipole correction) then relaxed it for up to 12 steps, towards 0.12 eV/Å. Atoms tagged 0 stayed where the potentials put them, and those tagged 2 moved as one body. The undoped stacks' and crystalline oxides' values were calculated beforehand in the DFT code, with the same PAW files. A threshold shift is the vacuum step of a blank, which is the same stack with a layer of HfO₂, less this stack's.", "check_against_measurements": "This method missed its check: for six elements, differences between mean shifts were 0.32 V off, where 0.25 was allowed and predicting no change gives 0.44. That supports a large change's direction, and not its size. The other quantities are unchecked. No measured shift was compared for Ga. No measured shift was compared for Na.", "limits": "There is no silicon channel, gate metal or fixed charge, and the layer was put at the interface by hand. The potentials have no explicit long-range electrostatics. PET-MAD's energies favour large dipoles more than r²SCAN's do, so it probably exaggerates differences between layers. The slab's free faces can set its gap. The melt's height is fixed by an assumed volume for each oxide, which the added thickness mostly repeats.", "note": "This is one small glass. Its step scatters from glass to glass by 0.6 to 1.2 V, depending on the layer, so only the mean of many is a prediction. A state's shares are as the DFT code divides it among the atoms, and another division would give other shares.", "zero_of_the_shifts": "The blank only adds HfO₂ to HfO₂, which should shift nothing, yet its vacuum step lies 0.26 ± 0.05 V from that of the stack with no layer, for an unknown cause. So the zero of these shifts is unsure by about that much, and those from the blank were mostly more negative than the measured ones.", "threshold_shift_of_all_cells_V": {"mean": -1.174, "standard_error": 0.081, "cells": 125, "mean_from_the_stack_with_no_layer": -0.91}, "r2SCAN": {"vacuum_step_hafnia_less_silica_eV": -0.393, "slab_gap_eV": 4.013, "highest_filled_state_shares": {"O": 0.95, "Si": 0.0, "Hf": 0.05, "Na": 0.01, "Ga": 0.0}, "lowest_empty_state_shares": {"O": 0.54, "Si": 0.05, "Hf": 0.22, "Na": 0.16, "Ga": 0.02}, "threshold_shift_V": -1.53, "largest_force_left_eV_per_angstrom": 0.097, "dopants": {"Ga": {"effective_coordination_number": 3.92, "oxygen_bond_angstrom": 1.84, "share_of_its_oxygens_on_Si": 0.38, "share_of_its_oxygens_on_Hf": 0.62}, "Na": {"effective_coordination_number": 3.61, "oxygen_bond_angstrom": 2.353, "share_of_its_oxygens_on_Si": 0.44, "share_of_its_oxygens_on_Hf": 0.56}}, "Si_O_Si_bridges": 44, "oxygens_on_one_Si": 7, "O_O_bonds": 0}, "structure_from_the_learned_potentials": {"cell_angstrom": [10.5, 10.5, 28.0], "elements": "O O O O O Si O Si O O O O Si O Si O Si O Si O O O O Si O Si Si Si O Si O O O Si O Si Si O Si Si O O Si O O Si O Si O O O O O O O Si Si O O O O Si O O O O O O Si O O Si O O O O Hf O Hf Hf Hf Hf O O O O O O O Hf O O O O O O Hf O Hf Hf O O O O O O Hf O O O O Hf O Hf O O O Hf O Hf O O O O Hf O O O O O Hf Hf Hf O O Hf Hf O O Hf O Hf Hf Hf O O O Na Ga Ga O Na O Na Na O Na Na", "tags": "11101000101010011001111111101001000111111101001000110011101000000100001011211122222121222121112122121111212211212121222222112212221211111211211211111111111111", "positions_angstrom": [[3.403, 2.101, 9.647], [2.313, 7.77, 9.806], [6.012, 6.105, 11.384], [7.817, 4.798, 7.918], [1.255, 5.463, 10.523], [1.522, 1.25, 6.168], [5.402, 3.393, 7.661], [4.64, 0.647, 6.299], [6.218, 0.136, 12.927], [2.52, 8.545, 5.348], [4.261, 4.801, 9.725], [1.077, 5.396, 6.648], [4.215, 0.736, 9.292], [9.558, 6.74, 7.88], [8.636, 4.002, 6.762], [9.624, 1.047, 9.404], [1.908, 6.831, 11.038], [3.071, 0.876, 6.054], [10.462, 2.067, 8.521], [6.424, 8.616, 11.253], [0.863, 7.567, 12.052], [7.64, 6.885, 9.555], [4.113, 1.827, 12.962], [0.123, 4.356, 10.758], [1.496, 0.75, 11.079], [9.814, 8.235, 12.314], [5.011, 0.81, 13.831], [1.106, 8.886, 6.065], [9.514, 1.313, 12.197], [4.436, 5.568, 5.666], [0.708, 10.421, 5.605], [0.747, 3.009, 9.779], [4.964, 9.688, 5.665], [10.241, 6.297, 6.46], [1.336, 2.779, 5.562], [6.374, 10.228, 11.35], [4.559, 5.41, 11.228], [7.653, 0.368, 10.682], [3.373, 3.287, 12.974], [9.269, 0.422, 10.898], [3.364, 6.473, 11.696], [9.355, 4.857, 9.908], [2.011, 4.146, 6.194], [9.757, 9.394, 11.15], [1.316, 8.785, 7.692], [4.153, 4.334, 8.146], [2.31, 3.244, 11.732], [5.995, 3.208, 6.137], [0.04, 7.7, 5.682], [4.352, 5.691, 7.287], [10.21, 4.027, 12.262], [9.691, 8.701, 13.818], [7.597, 3.036, 6.031], [9.241, 5.176, 5.793], [3.049, 10.147, 9.249], [2.065, 2.107, 10.622], [7.18, 7.193, 11.075], [9.753, 3.099, 7.503], [8.554, 7.188, 11.964], [5.626, 4.54, 5.272], [3.855, 8.33, 7.586], [4.02, 8.399, 5.957], [4.667, 7.1, 5.22], [5.421, 1.825, 5.533], [1.115, 1.322, 7.713], [5.104, 0.316, 10.56], [2.792, 3.655, 7.548], [5.012, 0.698, 7.883], [2.661, 8.774, 8.609], [3.067, 4.83, 5.152], [4.52, 4.332, 12.432], [8.626, 5.834, 8.848], [7.287, 7.802, 17.904], [5.831, 5.428, 19.01], [2.291, 2.001, 22.846], [5.866, 2.804, 19.029], [3.854, 9.543, 18.741], [9.658, 8.66, 18.102], [7.541, 8.399, 22.419], [2.289, 5.813, 21.324], [0.54, 8.4, 22.422], [0.541, 3.149, 22.421], [7.541, 6.926, 21.031], [9.264, 0.406, 19.242], [0.54, 9.651, 20.837], [1.964, 8.612, 18.344], [0.541, 1.678, 21.032], [5.792, 7.254, 22.845], [0.541, 4.4, 20.839], [5.843, 6.443, 17.008], [9.288, 9.693, 22.793], [4.001, 10.098, 14.202], [3.913, 5.434, 17.1], [4.378, 7.753, 18.051], [9.29, 2.001, 22.845], [9.306, 3.107, 18.666], [4.041, 8.399, 22.423], [7.54, 1.676, 21.031], [6.845, 3.42, 14.967], [5.79, 5.812, 21.323], [7.588, 0.265, 17.02], [0.399, 3.376, 16.754], [4.319, 2.72, 17.095], [0.518, 6.085, 17.174], [2.29, 7.252, 22.848], [9.299, 5.632, 19.258], [5.79, 0.563, 21.321], [9.29, 7.252, 22.847], [4.309, 10.35, 16.941], [5.794, 0.046, 19.077], [4.038, 4.399, 20.84], [0.565, 10.09, 18.648], [7.54, 9.65, 20.836], [2.492, 6.861, 17.486], [4.038, 9.649, 20.838], [8.969, 2.744, 14.907], [2.288, 9.694, 22.796], [2.29, 0.564, 21.322], [0.541, 6.927, 21.032], [9.29, 0.564, 21.32], [5.79, 2.003, 22.846], [5.79, 4.444, 22.798], [7.332, 2.815, 16.948], [2.24, 5.68, 19.187], [7.54, 3.148, 22.422], [4.041, 1.677, 21.033], [2.244, 3.167, 18.753], [4.04, 6.925, 21.035], [7.538, 4.4, 20.838], [2.287, 4.444, 22.798], [7.456, 4.053, 18.73], [9.291, 5.813, 21.323], [7.745, 9.633, 18.616], [0.283, 0.561, 16.904], [5.93, 5.056, 15.412], [5.759, 1.431, 17.398], [4.061, 4.003, 18.626], [9.29, 4.442, 22.795], [2.357, 0.412, 19.222], [9.414, 2.079, 16.851], [5.791, 9.694, 22.795], [0.644, 4.262, 18.6], [9.155, 6.758, 17.713], [4.04, 3.148, 22.423], [7.769, 5.416, 17.13], [2.713, 3.724, 14.33], [7.269, 3.458, 13.064], [3.92, 5.698, 14.588], [4.194, 8.935, 15.642], [8.945, 2.822, 12.958], [5.768, 1.604, 15.054], [0.582, 4.27, 14.673], [2.689, 7.849, 15.683], [2.552, 9.804, 12.266], [0.711, 9.177, 15.34], [5.66, 7.865, 15.566], [7.553, 9.295, 14.691], [2.319, 2.186, 16.431]]}, "structure_after_r2SCAN": {"cell_angstrom": [10.5, 10.5, 28.0], "elements": "O O O O O Si O Si O O O O Si O Si O Si O Si O O O O Si O Si Si Si O Si O O O Si O Si Si O Si Si O O Si O O Si O Si O O O O O O O Si Si O O O O Si O O O O O O Si O O Si O O O O Hf O Hf Hf Hf Hf O O O O O O O Hf O O O O O O Hf O Hf Hf O O O O O O Hf O O O O Hf O Hf O O O Hf O Hf O O O O Hf O O O O O Hf Hf Hf O O Hf Hf O O Hf O Hf Hf Hf O O O Na Ga Ga O Na O Na Na O Na Na", "tags": "11101000101010011001111111101001000111111101001000110011101000000100001011211122222121222121112122121111212211212121222222112212221211111211211211111111111111", "positions_angstrom": [[3.427, 2.112, 9.628], [2.385, 7.794, 9.832], [6.036, 6.074, 11.362], [7.817, 4.798, 7.918], [1.314, 5.457, 10.375], [1.522, 1.25, 6.168], [5.402, 3.393, 7.661], [4.64, 0.647, 6.299], [6.363, 0.181, 12.79], [2.52, 8.545, 5.348], [4.27, 4.794, 9.709], [1.077, 5.396, 6.648], [4.204, 0.731, 9.277], [9.558, 6.74, 7.88], [8.636, 4.002, 6.762], [9.64, 1.0, 9.333], [1.943, 6.794, 11.003], [3.071, 0.876, 6.054], [10.462, 2.067, 8.521], [6.394, 8.567, 11.224], [0.856, 7.469, 12.0], [7.643, 6.881, 9.548], [4.183, 1.815, 12.823], [0.179, 4.37, 10.687], [1.533, 0.756, 11.071], [9.846, 8.197, 12.258], [5.136, 0.828, 13.674], [1.106, 8.886, 6.065], [9.488, 1.245, 12.064], [4.436, 5.568, 5.666], [0.708, 10.421, 5.605], [0.76, 2.993, 9.753], [4.964, 9.688, 5.665], [10.241, 6.297, 6.46], [1.336, 2.779, 5.562], [6.4, 10.177, 11.248], [4.592, 5.384, 11.207], [7.667, 0.22, 10.476], [3.438, 3.26, 12.91], [9.26, 0.332, 10.791], [3.374, 6.412, 11.689], [9.381, 4.86, 9.883], [2.011, 4.146, 6.194], [9.799, 9.321, 11.059], [1.316, 8.785, 7.692], [4.153, 4.334, 8.146], [2.352, 3.267, 11.685], [5.995, 3.208, 6.137], [0.04, 7.7, 5.682], [4.352, 5.691, 7.287], [10.309, 4.024, 12.189], [9.765, 8.703, 13.749], [7.597, 3.036, 6.031], [9.241, 5.176, 5.793], [3.002, 10.187, 9.182], [2.093, 2.11, 10.608], [7.189, 7.17, 11.071], [9.753, 3.099, 7.503], [8.562, 7.17, 11.949], [5.626, 4.54, 5.272], [3.855, 8.33, 7.586], [4.02, 8.399, 5.957], [4.667, 7.1, 5.22], [5.421, 1.825, 5.533], [1.115, 1.322, 7.713], [5.085, 0.248, 10.52], [2.792, 3.655, 7.548], [5.012, 0.698, 7.883], [2.661, 8.774, 8.609], [3.067, 4.83, 5.152], [4.592, 4.295, 12.384], [8.626, 5.834, 8.848], [7.528, 7.794, 17.542], [6.063, 5.441, 18.71], [2.522, 1.995, 22.542], [6.07, 2.805, 18.783], [4.065, 9.523, 18.457], [9.876, 8.619, 17.846], [7.772, 8.393, 22.114], [2.521, 5.807, 21.019], [0.772, 8.394, 22.117], [0.772, 3.143, 22.117], [7.772, 6.92, 20.726], [9.482, 0.409, 18.916], [0.771, 9.645, 20.532], [2.185, 8.603, 18.013], [0.773, 1.672, 20.727], [6.023, 7.248, 22.541], [0.772, 4.394, 20.534], [6.056, 6.457, 16.718], [9.52, 9.687, 22.488], [4.138, 10.097, 13.991], [4.131, 5.432, 16.814], [4.589, 7.742, 17.751], [9.521, 1.995, 22.54], [9.504, 3.105, 18.43], [4.273, 8.393, 22.118], [7.771, 1.67, 20.726], [7.01, 3.454, 14.785], [6.021, 5.806, 21.019], [7.789, 0.232, 16.728], [0.58, 3.318, 16.519], [4.518, 2.709, 16.842], [0.742, 6.052, 16.826], [2.522, 7.246, 22.543], [9.527, 5.657, 18.936], [6.021, 0.557, 21.016], [9.522, 7.246, 22.542], [4.517, 10.338, 16.668], [6.022, 0.023, 18.794], [4.27, 4.393, 20.536], [0.79, 10.058, 18.361], [7.771, 9.644, 20.531], [2.699, 6.836, 17.192], [4.27, 9.643, 20.533], [9.126, 2.743, 14.724], [2.519, 9.688, 22.491], [2.521, 0.558, 21.017], [0.772, 6.921, 20.728], [9.522, 0.558, 21.016], [6.022, 1.997, 22.541], [6.021, 4.438, 22.493], [7.525, 2.787, 16.724], [2.449, 5.683, 18.886], [7.772, 3.142, 22.117], [4.272, 1.671, 20.728], [2.45, 3.173, 18.486], [4.271, 6.919, 20.73], [7.77, 4.394, 20.534], [2.519, 4.438, 22.494], [7.657, 4.052, 18.452], [9.522, 5.807, 21.018], [7.977, 9.6, 18.323], [0.491, 0.523, 16.616], [6.096, 5.099, 15.122], [5.955, 1.423, 17.165], [4.262, 4.008, 18.344], [9.521, 4.436, 22.49], [2.577, 0.396, 18.916], [9.6, 2.03, 16.651], [6.022, 9.688, 22.49], [0.845, 4.251, 18.317], [9.382, 6.731, 17.362], [4.272, 3.142, 22.118], [7.993, 5.376, 16.805], [2.801, 3.696, 14.27], [7.386, 3.451, 12.877], [4.048, 5.7, 14.385], [4.368, 8.911, 15.39], [9.057, 2.791, 12.833], [5.916, 1.633, 14.857], [0.68, 4.354, 14.554], [2.882, 7.807, 15.374], [2.692, 9.811, 12.177], [0.91, 9.154, 15.167], [5.857, 7.889, 15.289], [7.702, 9.311, 14.699], [2.498, 2.131, 16.219]]}, "run_times": ["melt and quench of 2 cells with the learned potential PET-MAD, 64 runs (158 atoms): 2,685 to 6,241 s each on 4 vCPUs (AMD EPYC, Intel Xeon).", "r²SCAN relaxation, 125 runs (158 atoms): 138 to 780 s each on 16 vCPUs (AMD EPYC, Intel Xeon).", "HSE06 single point, 4 runs (158 atoms): 514 to 1,085 s each on 16 vCPUs (AMD EPYC, Intel Xeon)."]}